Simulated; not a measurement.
{"formula": "Ti3GaN", "space_group": "Cmcm", "property": "surface energy and work function", "of": {"face": "(0 1 0)", "terminations": ["2 Ga, with 2 Ti at 1.32 Å beneath it as cut", "2 Ti, with Ti at 0.89 Å beneath it as cut"]}, "method": {"name": "r²SCAN on a slab", "program": "dft", "known_error": "In our r²SCAN tests, work functions were 0.2 eV too low on average and up to 0.7 (37 faces of 16 crystals), and five elements' mean surface energies within 21% of measurement; compounds' are untested."}, "notes": ["The surface stress is rough: in our test on one face of a metal, it went from 0.8 to 1.9 N/m with the mesh and the thickness.", "The cut breaks 35.2 Ti–Ga (2.67 to 3.12 Å) and 15.7 Ti–Ti (3.13 Å) bonds per nm², for the two new faces together.", "The slab's two sides differ, so its energy and stress are their means, and any pair of numbers is in the order of the terminations.", "The slab is bare and stoichiometric. A learned potential (PET-OMat) chose its cut and starting positions, from which r²SCAN relaxed it, with its middle held. A reconstruction may have been missed, and no other thickness was tried."], "values": {"mean_surface_energy_J_per_m2": 2.42, "work_function_eV": [4.3, 4.03], "mean_tensile_surface_stress_averaged_over_directions_N_per_m": 1.8, "outer_atoms_move_out_from_slab_middle_A": [{"Ga": {"least": -0.13, "greatest": 0.0}}, {"Ti": -0.08}]}, "structure": {"cell": {"a": 3.091, "b": 10.601, "c": 8.263}, "sites": [["Ti", "4c", 0, 0.0416, 0.25], ["Ti", "8f", 0, 0.3745, 0.0415], ["Ga", "4c", 0, 0.7472, 0.25], ["N", "4a", 0, 0, 0]], "relaxed_in": "r²SCAN", "starting_structure": "a calculated one, made by putting other elements into a structure from the Materials Project or the Crystallography Open Database and relaxing it with the learned potential PET-OMat", "slab": {"atoms": 30, "thickness_A": 15.9, "surface_cell": {"a": 3.09, "b": 8.26, "gamma": 90.0}}}, "ground_state": {"method": "r²SCAN", "program": "dft", "energy_above_hull_meV_per_atom": 0, "magnetic_order": "none"}, "notes_on_the_results": {"notes": ["Another cut of this face gives 2.35 J/m², as the mean of its two sides.", "Another cut of this face gives 2.33 J/m²."]}, "run_times": {"this_property": ["The learned potential PET-OMat, first guess at the structure, which DFT may not use (10 atoms): 7 s on 4 vCPUs (AMD EPYC).", "The learned potential PET-OMat, screening and relaxations of candidate slabs, 3 runs (at most 112 atoms): from 47 s (1 face) to 2.8 min (14 faces) on 16 vCPUs, summing to 4.5 min.", "r²SCAN relaxation in a fixed cell, 5 runs (cell with vacuum): from 25 s (30 atoms, 60 k-points, 5 steps) to 88 s (60 atoms, 36 k-points, 5 steps) on 16 vCPUs (AMD EPYC), summing to 4.5 min.", "r²SCAN single point, 5 runs (cell with vacuum): from 30 s (30 atoms, 126 k-points) to 1.8 min (60 atoms, 72 k-points) on 16 vCPUs (AMD EPYC), summing to 5.0 min.", "r²SCAN single point, 3 runs (10 atoms): from 30 s (1,440 k-points) to 3.1 min (1,638 k-points) on 4 vCPUs, summing to 4.6 min.", "r²SCAN single point (20 atoms, 936 k-points): 39 s on 16 vCPUs (Intel Xeon).", "Together these used 4.2 vCPU-hours.", "These runs were for 5 cuts of its faces together."]}}